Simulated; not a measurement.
{"formula": "Lu3Be2Si4", "space_group": "C2/m", "property": "electric field gradients and quadrupole couplings", "method": {"name": "r²SCAN", "program": "dft", "known_error": "In our tests on 74 crystals, 83 quadrupole couplings of various elements lay typically 10% from the measured ones, and within 25% four times in five, though small ones can be far off."}, "notes": ["The gradients are for atoms at rest. Vzz is the tensor's principal value of largest size. A coupling is the size of eQVzz/h, for the isotope's tabulated quadrupole moment Q (Stone, IAEA, INDC(NDS)-0833, 2021). A site's number counts its element's sites in the structure's order.", "Spin–orbit coupling is left out, which can move the gradients at and beside Lu. In our tests it moved some heavy elements' by next to nothing, and Bi's in Bi₂Se₃ by over half."], "caution": "Some of these results are doubtful; see the notes after them.", "structure": {"cell": {"a": 10.225, "b": 3.844, "c": 7.678, "beta": 100.17}, "sites": [["Lu", "2a", 0, 0, 0], ["Lu", "4i", 0.3347, 0, 0.3337], ["Be", "4i", 0.3913, 0, 0.7192], ["Si", "4i", 0.0609, 0, 0.3841], ["Si", "4i", 0.2846, 0, 0.9366]], "relaxed_in": "r²SCAN", "starting_structure": "a guess, made by putting other elements into another crystal's structure, and relaxing or resizing it with learned potentials"}, "values": {"sites": {"Lu1": {"Vzz_1e21_V_per_m2": 6.25, "asymmetry": 0.08, "isotope": "175Lu", "quadrupole_coupling_size_MHz": 528, "highest_NQR_line_MHz": 113}, "Lu2": {"Vzz_1e21_V_per_m2": 3.77, "asymmetry": 0.88, "isotope": "175Lu", "quadrupole_coupling_size_MHz": 318, "highest_NQR_line_MHz": 62.5}, "Be": {"Vzz_1e21_V_per_m2": -0.07, "asymmetry": 0.9, "Vzz_axis": "along b", "isotope": "9Be", "quadrupole_coupling_size_MHz": 0.091, "highest_NQR_line_MHz": 0.051}, "Si1": {"Vzz_1e21_V_per_m2": 1.96, "asymmetry": 0.85}, "Si2": {"Vzz_1e21_V_per_m2": 2.27, "asymmetry": 0.16}}}, "ground_state": {"method": "r²SCAN", "program": "dft", "energy_above_hull_meV_per_atom": 0, "magnetic_order": "none"}, "notes_on_the_results": {"notes": ["At Lu1, Lu2, Si1 and Si2, a coarser mesh of k-points may change the gradient by up to a quarter, or by 0.04 × 10²¹ V/m² where it is small.", "Where the asymmetry is near 1, Vzz's sign and axis say little."]}, "run_times": {"this_property": ["r²SCAN single point with electric field gradients, 2 runs (9 atoms): 25 s (1,470 k-points) and 53 s (2,880 k-points) on 16 vCPUs (Intel Xeon)."]}}